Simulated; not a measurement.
{"material": "amorphous SiO₂/largely crystalline HfO₂ with an oxide layer of 75% Y and 25% La", "family": "dipole layers between amorphous silica and largely crystalline hafnia", "design": {"dopant": "Y", "codopant": "La", "share": 25}, "added_cations_1e14_per_cm2": {"La": 1.81, "Y": 5.44}, "method": "Learned potentials made this structure. NEP89 quenched the two films, and PET-MAD relaxed them, and then, with every mass set to 25 u, melted the middle of the stack at 5000 K, held it at 3200 K for 4.5 ps, cooled it to 1400 K in 9 ps and then to 100 K, and relaxed it. r²SCAN at 500 eV (PAW, Γ point, dipole correction) then relaxed it for up to 12 steps, towards 0.12 eV/Å. Atoms tagged 0 stayed where the potentials put them, and those tagged 2 moved as one body. The undoped stacks' and crystalline oxides' values were calculated beforehand in the DFT code, with the same PAW files. A threshold shift is the vacuum step of a blank, which is the same stack with a layer of HfO₂, less this stack's.", "check_against_measurements": "This method missed its check: for six elements, differences between mean shifts were 0.32 V off, where 0.25 was allowed and predicting no change gives 0.44. That supports a large change's direction, and not its size. The other quantities are unchecked. Measured with Y alone, in other stacks: −0.14 V for 0.1 nm of its oxide, and −0.22 V for 0.7 nm (Zheng et al., IEEE Transactions on Electron Devices, 2022).", "limits": "There is no silicon channel, gate metal or fixed charge, and the layer was put at the interface by hand. The potentials have no explicit long-range electrostatics. PET-MAD's energies favour large dipoles more than r²SCAN's do, so it probably exaggerates differences between layers. The slab's free faces can set its gap. The melt's height is fixed by an assumed volume for each oxide, which the added thickness mostly repeats.", "note": "This is one small glass. Its step scatters from glass to glass by 0.6 to 1.2 V, depending on the layer, so only the mean of many is a prediction. A state's shares are as the DFT code divides it among the atoms, and another division would give other shares.", "zero_of_the_shifts": "The blank only adds HfO₂ to HfO₂, which should shift nothing, yet its vacuum step lies 0.26 ± 0.05 V from that of the stack with no layer, for an unknown cause. So the zero of these shifts is unsure by about that much, and those from the blank were mostly more negative than the measured ones.", "threshold_shift_of_all_cells_V": {"mean": -0.357, "standard_error": 0.072, "cells": 128, "mean_from_the_stack_with_no_layer": -0.092}, "r2SCAN": {"vacuum_step_hafnia_less_silica_eV": -1.612, "slab_gap_eV": 3.749, "highest_filled_state_shares": {"Si": 0.01, "O": 0.94, "Hf": 0.01, "Y": 0.03, "La": 0.01}, "lowest_empty_state_shares": {"Si": 0.0, "O": 0.41, "Hf": 0.58, "Y": 0.01, "La": 0.0}, "threshold_shift_V": 0.216, "largest_force_left_eV_per_angstrom": 0.075, "dopants": {"La": {"effective_coordination_number": 6.45, "oxygen_bond_angstrom": 2.5, "share_of_its_oxygens_on_Si": 0.33, "share_of_its_oxygens_on_Hf": 0.58}, "Y": {"effective_coordination_number": 5.0, "oxygen_bond_angstrom": 2.241, "share_of_its_oxygens_on_Si": 0.57, "share_of_its_oxygens_on_Hf": 0.39}}, "Si_O_Si_bridges": 42, "oxygens_on_one_Si": 12, "O_O_bonds": 0}, "structure_from_the_learned_potentials": {"cell_angstrom": [10.5, 10.5, 29.0], "elements": "Si O O Si O O O O O O O O O O Si O O O O Si O Si O Si O O O Si O O Si O Si Si O O O O O Si O O Si Si Si Si Si O O O O O O Si Si O O O Si Si Si Si O O O O O O Si Si O O O O Hf O O Hf Hf O O Hf O O O O O Hf Hf O O Hf Hf O O Hf O O O O O Hf O O O Hf Hf Hf O O Hf O O O Hf O O O O O O O O Hf O Hf Hf Hf Hf O O O O O O O O Hf Hf Hf Hf O O O O O O O Y O O O Y Y O La O La Y O O Y Y O", "tags": "10011111001101001000000010101101100110010001010000011001001111001111100122122122222111111222112121112121222112121222112211221121211122121222111111111111111111111111", "positions_angstrom": [[6.074, 5.728, 9.702], [6.033, 1.217, 6.243], [3.886, 8.082, 8.559], [2.859, 4.507, 12.498], [1.687, 1.636, 12.6], [0.366, 6.42, 11.946], [7.841, 9.826, 10.012], [6.68, 4.335, 10.315], [4.447, 2.524, 7.97], [1.002, 2.716, 5.207], [1.918, 4.277, 13.782], [7.419, 1.844, 10.457], [8.086, 0.843, 7.929], [1.676, 7.469, 9.77], [3.244, 1.565, 8.5], [6.092, 9.52, 7.776], [2.274, 5.096, 11.111], [9.304, 9.105, 7.978], [6.905, 5.936, 5.972], [1.547, 9.244, 5.81], [5.449, 5.414, 8.222], [9.769, 4.477, 8.439], [0.288, 3.91, 7.339], [2.596, 6.413, 5.933], [6.076, 9.669, 12.757], [10.462, 9.365, 5.531], [9.881, 0.492, 9.722], [6.982, 0.121, 6.946], [6.365, 6.742, 12.833], [3.759, 3.107, 12.188], [2.14, 1.703, 5.821], [8.585, 3.581, 12.052], [4.87, 6.642, 12.226], [4.805, 9.402, 8.747], [7.857, 9.764, 5.877], [8.968, 3.385, 9.309], [4.071, 5.489, 13.101], [8.753, 5.523, 7.749], [1.642, 5.239, 5.335], [2.943, 1.696, 11.667], [5.622, 3.816, 6.071], [9.032, 7.354, 5.914], [8.516, 5.862, 6.185], [6.345, 10.351, 14.274], [4.952, 2.414, 6.419], [10.309, 6.716, 13.411], [9.152, 8.893, 6.343], [4.192, 6.049, 5.914], [2.104, 0.169, 5.269], [2.278, 7.878, 5.228], [9.487, 4.816, 5.324], [2.841, 1.83, 10.046], [9.759, 8.304, 10.616], [5.515, 5.344, 6.586], [2.284, 7.912, 8.311], [5.226, 9.457, 10.313], [2.138, 6.531, 7.488], [2.01, 1.713, 7.457], [8.271, 0.861, 9.536], [9.446, 9.391, 9.547], [1.097, 6.124, 10.541], [7.951, 3.392, 10.614], [3.814, 0.082, 8.337], [1.738, 9.137, 7.414], [0.155, 5.309, 9.531], [8.996, 7.692, 13.371], [4.829, 6.107, 10.702], [3.884, 0.399, 12.051], [4.725, 9.549, 11.846], [0.465, 4.179, 5.749], [3.65, 2.209, 5.472], [7.136, 6.902, 9.849], [7.224, 10.156, 23.727], [1.976, 3.145, 23.744], [4.689, 6.618, 17.56], [1.976, 10.15, 23.732], [4.42, 6.642, 23.793], [1.902, 8.294, 19.668], [5.848, 3.145, 22.253], [9.664, 3.149, 23.79], [7.224, 3.152, 23.72], [0.603, 10.15, 22.26], [9.665, 6.652, 23.784], [0.117, 3.385, 16.149], [8.15, 6.956, 19.458], [5.219, 9.981, 15.445], [3.274, 4.96, 17.459], [4.537, 3.087, 17.528], [7.042, 5.003, 19.596], [1.976, 6.652, 23.743], [4.42, 3.14, 23.788], [0.606, 3.152, 22.269], [2.23, 4.939, 19.427], [0.827, 10.224, 20.121], [9.989, 4.9, 21.975], [3.52, 9.73, 16.669], [2.012, 8.398, 21.781], [2.949, 9.78, 18.735], [5.897, 10.252, 20.206], [4.097, 8.103, 12.27], [7.26, 8.4, 21.776], [9.745, 6.58, 18.373], [9.987, 8.401, 21.969], [0.746, 6.534, 20.145], [2.015, 4.902, 21.788], [8.518, 8.4, 23.358], [3.268, 1.393, 23.366], [7.008, 1.342, 19.496], [5.815, 6.584, 20.167], [7.262, 4.908, 21.772], [2.3, 1.296, 19.257], [4.419, 10.142, 23.791], [8.008, 9.702, 18.869], [9.665, 10.15, 23.784], [8.515, 1.4, 23.355], [7.259, 1.401, 21.769], [3.356, 3.114, 19.32], [3.343, 1.35, 17.427], [9.988, 1.403, 21.971], [4.732, 1.393, 21.969], [0.783, 1.337, 17.968], [0.748, 5.162, 17.983], [4.738, 4.896, 21.978], [3.268, 8.392, 23.366], [6.372, 3.161, 20.166], [6.681, 8.415, 19.774], [8.516, 4.9, 23.358], [9.934, 10.32, 18.471], [5.85, 10.146, 22.258], [6.045, 1.792, 17.883], [8.774, 4.581, 18.618], [0.322, 8.352, 18.376], [2.012, 1.405, 21.781], [4.736, 8.394, 21.975], [3.267, 7.701, 16.593], [7.225, 6.651, 23.737], [0.858, 3.234, 19.859], [0.606, 6.651, 22.266], [5.854, 6.646, 22.263], [3.271, 4.893, 23.371], [10.205, 3.197, 18.128], [9.804, 5.381, 14.214], [3.21, 6.781, 19.309], [5.552, 8.444, 18.123], [0.858, 7.482, 14.392], [10.161, 1.187, 14.378], [9.424, 9.887, 16.664], [6.526, 1.42, 14.031], [9.167, 3.168, 14.088], [6.085, 6.919, 16.116], [7.278, 4.146, 14.693], [8.901, 1.688, 18.838], [5.516, 3.268, 13.906], [7.344, 8.804, 16.716], [7.693, 9.575, 14.728], [1.777, 1.902, 14.982], [4.218, 3.128, 15.551], [1.629, 5.638, 15.722], [7.735, 8.107, 11.49], [1.968, 10.124, 15.572], [5.775, 4.825, 18.058], [7.63, 6.237, 14.742], [10.18, 9.578, 14.732], [8.877, 7.051, 16.641]]}, "structure_after_r2SCAN": {"cell_angstrom": [10.5, 10.5, 29.0], "elements": "Si O O Si O O O O O O O O O O Si O O O O Si O Si O Si O O O Si O O Si O Si Si O O O O O Si O O Si Si Si Si Si O O O O O O Si Si O O O Si Si Si Si O O O O O O Si Si O O O O Hf O O Hf Hf O O Hf O O O O O Hf Hf O O Hf Hf O O Hf O O O O O Hf O O O Hf Hf Hf O O Hf O O O Hf O O O O O O O O Hf O Hf Hf Hf Hf O O O O O O O O Hf Hf Hf Hf O O O O O O O Y O O O Y Y O La O La Y O O Y Y O", "tags": "10011111001101001000000010101101100110010001010000011001001111001111100122122122222111111222112121112121222112121222112211221121211122121222111111111111111111111111", "positions_angstrom": [[6.035, 5.719, 9.7], [6.033, 1.217, 6.243], [3.886, 8.082, 8.559], [2.73, 4.558, 12.386], [1.619, 1.66, 12.553], [0.357, 6.523, 11.927], [7.827, 9.883, 9.983], [6.602, 4.308, 10.312], [4.447, 2.524, 7.97], [1.002, 2.716, 5.207], [1.698, 4.389, 13.6], [7.476, 1.873, 10.508], [8.086, 0.843, 7.929], [1.617, 7.537, 9.747], [3.244, 1.565, 8.5], [6.092, 9.52, 7.776], [2.211, 5.155, 10.989], [9.304, 9.105, 7.978], [6.905, 5.936, 5.972], [1.547, 9.244, 5.81], [5.449, 5.414, 8.222], [9.769, 4.477, 8.439], [0.288, 3.91, 7.339], [2.596, 6.413, 5.933], [5.97, 9.705, 12.677], [10.462, 9.365, 5.531], [9.891, 0.502, 9.723], [6.982, 0.121, 6.946], [6.235, 6.769, 12.798], [3.65, 3.182, 12.131], [2.14, 1.703, 5.821], [8.632, 3.809, 11.944], [4.75, 6.7, 12.168], [4.805, 9.402, 8.747], [7.857, 9.764, 5.877], [8.931, 3.375, 9.254], [3.9, 5.579, 13.038], [8.753, 5.523, 7.749], [1.642, 5.239, 5.335], [2.872, 1.741, 11.624], [5.622, 3.816, 6.071], [9.032, 7.354, 5.914], [8.516, 5.862, 6.185], [6.262, 10.672, 14.001], [4.952, 2.414, 6.419], [10.248, 7.044, 13.308], [9.152, 8.893, 6.343], [4.192, 6.049, 5.914], [2.104, 0.169, 5.269], [2.278, 7.878, 5.228], [9.487, 4.816, 5.324], [2.786, 1.882, 10.008], [9.682, 8.305, 10.598], [5.515, 5.344, 6.586], [2.284, 7.912, 8.311], [5.247, 9.418, 10.299], [2.138, 6.531, 7.488], [2.01, 1.713, 7.457], [8.294, 0.91, 9.532], [9.427, 9.413, 9.538], [1.026, 6.2, 10.503], [7.942, 3.446, 10.577], [3.814, 0.082, 8.337], [1.738, 9.137, 7.414], [0.081, 5.351, 9.535], [8.877, 7.922, 13.233], [4.77, 6.115, 10.668], [3.785, 0.413, 11.927], [4.623, 9.578, 11.782], [0.465, 4.179, 5.749], [3.65, 2.209, 5.472], [7.103, 6.881, 9.831], [7.078, 10.637, 23.379], [1.83, 3.626, 23.396], [4.652, 7.032, 17.432], [1.83, 10.63, 23.384], [4.273, 7.123, 23.445], [1.775, 8.739, 19.353], [5.702, 3.626, 21.905], [9.517, 3.63, 23.442], [7.077, 3.633, 23.372], [0.457, 10.631, 21.912], [9.519, 7.133, 23.436], [0.183, 3.796, 15.959], [8.043, 7.434, 19.141], [5.272, 10.283, 15.275], [3.237, 5.381, 17.27], [4.469, 3.508, 17.286], [6.976, 5.459, 19.263], [1.83, 7.133, 23.395], [4.274, 3.621, 23.44], [0.459, 3.632, 21.921], [2.116, 5.378, 19.155], [0.721, 10.677, 19.799], [9.843, 5.381, 21.627], [3.571, 10.036, 16.494], [1.866, 8.878, 21.432], [2.909, 10.199, 18.517], [5.779, 10.735, 19.87], [3.969, 8.145, 12.2], [7.114, 8.88, 21.427], [9.659, 7.046, 18.069], [9.841, 8.882, 21.621], [0.592, 7.011, 19.832], [1.869, 5.383, 21.439], [8.372, 8.881, 23.009], [3.122, 1.873, 23.018], [6.932, 1.801, 19.167], [5.675, 7.051, 19.734], [7.116, 5.388, 21.423], [2.237, 1.682, 18.972], [4.273, 10.623, 23.443], [7.904, 10.197, 18.554], [9.519, 10.631, 23.435], [8.369, 1.881, 23.006], [7.113, 1.882, 21.421], [3.219, 3.523, 19.05], [3.319, 1.741, 17.169], [9.842, 1.884, 21.622], [4.586, 1.874, 21.621], [0.73, 1.786, 17.69], [0.683, 5.652, 17.681], [4.591, 5.377, 21.63], [3.122, 8.873, 23.018], [6.253, 3.625, 19.825], [6.575, 8.909, 19.418], [8.369, 5.381, 23.01], [9.841, 10.79, 18.147], [5.704, 10.627, 21.91], [6.005, 2.227, 17.545], [8.692, 5.06, 18.287], [0.224, 8.819, 18.059], [1.866, 1.886, 21.433], [4.59, 8.875, 21.627], [3.235, 8.033, 16.378], [7.079, 7.132, 23.389], [0.702, 3.756, 19.607], [0.46, 7.132, 21.918], [5.708, 7.127, 21.915], [3.125, 5.374, 23.023], [10.126, 3.657, 17.869], [9.816, 5.766, 14.22], [3.08, 7.219, 19.082], [5.397, 8.989, 17.8], [0.816, 7.889, 14.185], [10.153, 1.586, 14.32], [9.355, 10.304, 16.375], [6.159, 1.696, 13.585], [9.347, 3.569, 13.963], [6.054, 7.312, 15.978], [7.361, 4.356, 14.612], [8.825, 2.158, 18.521], [5.552, 3.677, 13.704], [7.266, 9.272, 16.388], [7.713, 10.107, 14.426], [1.811, 2.197, 14.949], [4.172, 3.594, 15.327], [1.697, 5.998, 15.466], [7.599, 8.184, 11.405], [2.012, 10.421, 15.409], [5.737, 5.216, 17.737], [7.601, 6.476, 14.695], [10.149, 9.986, 14.45], [8.79, 7.527, 16.367]]}, "run_times": ["melt and quench of 2 cells with the learned potential PET-MAD, 64 runs (164 atoms): 2,254 to 5,238 s each on 4 vCPUs (AMD EPYC, Intel Xeon).", "r²SCAN relaxation, 128 runs (164 atoms): 128 to 759 s each on 16 vCPUs (AMD EPYC, Intel Xeon).", "HSE06 single point, 4 runs (164 atoms): 476 to 512 s each on 16 vCPUs (AMD EPYC)."]}